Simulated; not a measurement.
{"formula": "Y2TiTaSi2", "space_group": "P-4m2", "property": "plasma frequency and Fermi velocity", "method": {"name": "r²SCAN", "program": "The DFT code and BoltzTraP2 26.3.1", "known_error": "In our tests on 28 metals, its plasma frequencies missed the measured ones by 13% in the median and were mostly too high, most of all in the magnets Fe and FeSn, at 1.7 and 2.6 times the measured."}, "notes": ["BoltzTraP2 interpolated the bands from 225 irreducible k-points. The sums over the Fermi surface are at 300 K, without spin–orbit coupling. The plasma frequency is Drude's, unscreened. All electrons are taken to have one mean free path λ, which isn't calculated. Correlations that make electrons heavier are left out.", "These are the figures of the magnetic order that is given, and can change much with that order."], "caution": "The crystal's structure or ground state is in some doubt; see the notes after the results.", "values": {"plasma_frequency_eV": 2.62, "rms_fermi_velocity_1e5_m_per_s": 3.2, "resistivity_times_mean_free_path_1e-16_ohm_m2": 23.7, "lowest_plasma_frequency_eV": 0.44, "highest_plasma_frequency_eV": 3.2, "resistivity_times_mean_free_path_along_best_axis_1e-16_ohm_m2": 16.0, "resistivity_times_mean_free_path_along_worst_axis_1e-16_ohm_m2": 573}, "structure": {"cell": {"a": 4.003, "c": 7.717}, "sites": [["Y", "2g", 0, 0.5, 0.3473], ["Ti", "1a", 0, 0, 0], ["Ta", "1b", 0.5, 0.5, 0], ["Si", "2g", 0, 0.5, 0.765]], "relaxed_in": "r²SCAN", "starting_structure": "a calculated one from the Open Quantum Materials Database"}, "ground_state": {"method": "r²SCAN", "program": "dft", "energy_above_hull_meV_per_atom": 19, "magnetic_order": "antiferromagnetic"}, "notes_on_the_results": {"notes": ["The plasma frequency is 3.20 eV in the ab plane and 0.44 along c, with a root mean square of 2.62. On their own k-mesh, these sums have 0.53 states per eV and atom at the Fermi level.", "The resistivity times λ is 16.0 × 10⁻¹⁶ Ω m² in the ab plane and 573 along c, with a harmonic mean of 23.7.", "The remaining notes are on the crystal's structure and ground state.", "Only some starts reach its moments, and DFT often gives such a metal moments that the real one lacks, so this one's may not be real."]}, "run_times": {"this_property": ["r²SCAN single point with band energies, 5 runs (12 atoms, 392 k-points, spin-polarised): from 30 s (bands at 44 k-points) to 75 s (bands at 320 k-points) on 16 vCPUs (AMD EPYC), summing to 4.2 min.", "BoltzTraP2, band interpolation and Boltzmann transport, 3 runs (12 atoms, 16 bands): from 4 s (44 irreducible k-points) to 7 s (225 irreducible k-points) on 4 vCPUs (Intel Xeon), summing to 16 s.", "Together these used 69 vCPU-minutes."]}}